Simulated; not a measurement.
{"material": "amorphous MgZnO₂ on Si", "family": "amorphous insulators on silicon, germanium and other cubic channels", "design": {"channel": "Si", "host": "Zn", "guest": "Mg", "share": 0.5, "nitrogen": 0}, "what": "one periodic stack of amorphous MgZnO₂ and Si(001), with two interfaces", "formula": "Mg38Zn38O92Si88", "method": "A stack is periodic, with two abrupt interfaces on Si(001), and has no native oxide, interlayer, hydrogen or fixed charge. The insulator has just enough extra anions to take the electrons of the faces' cut bonds. The insulator was melted and quenched between the faces by the learned potential PET-MAD, with every mass set to 25 u, under restraints that keep the channel whole, its back bonds free of anions, the anions apart and the film unpolarised. Then r²SCAN relaxed it for up to about eight steps at one k-point, with the channel's inner planes held, and lined up the two sides by the potentials at their atoms. The insulator's edges are medians over 6 cells of the glass alone, which PET-MAD quenched and r²SCAN relaxed. They are from PBE0 with 1/ε∞ of exact exchange, in one snapshot of PET-MAD's zero-point and 300 K vibrations. The channel's edges are HSE06's at r²SCAN's lattice, with the valence edge raised as spin–orbit coupling raises r²SCAN's. The code is our DFT code, but for the channel's lattice and spin–orbit shift and the glass's ε∞, which are VASP's.", "check_against_measurements": {"summary": "This method failed its check, against internal photoemission from one group on 12 channels and photoemission from seven groups on silicon. Between channels, a change in the insulator's conduction edge over the channel's valence edge was 0.68 eV off (root mean square), where 0.5 was allowed and predicting no change gives 0.70. A change of insulator was 0.69 eV off for electrons, against 0.64, and 0.87 for holes, against 0.92. Without silica, both were about twice as far off as predicting no change. Against internal photoemission, the conduction edges of insulators other than silica lay 0.5 eV too low on silicon, on average, and 0.5 eV too high on germanium. Barriers for holes were 0.7 eV too high on average, and Al₂O₃'s and HfO₂'s on silicon 0.9 to 2.3 eV too high. Nine of the alloy channels weren't compared, SiGe among them. The channel's gap, which the barrier for electrons subtracts, is unchecked, as are the density, the permittivity and the bonds.", "properties": {}}, "caveats": ["The potential feels no long-range field, and it sets where the ions near the interface end up, and so the interface's dipole. Melting eight pairs again in r²SCAN moved their mean barriers by up to 0.7 eV, and the standard errors leave that out.", "A stack has a gap if r²SCAN gives it over 0.3 eV at its one k-point. The others are averaged in, and the mean is unsound if they are the majority.", "By our own rule, a cell is partly crystallised if its cations' strongest Bragg peak is over half a perfect crystal's. Glassy ones have 0.15 to 0.4 of it, and some lie between.", "The hybrid's gaps of these glasses can miss those of real films by about 2 eV either way. Silica's is 9.9 eV against a measured 8.9 (Afanas'ev and Stesmans, 2000)."], "against_photoemission": "This very pair wasn't compared. In the check's MgO on Si, the insulator's conduction edge over the channel's valence edge is 0.80 eV below one group's measured value, and the barrier for holes is 0.31 eV above what follows from that group's gap of the insulator. This design may miss by another amount.", "this_stack": {"electron_barrier_ev": -0.347, "hole_barrier_ev": 3.259, "r2scan_gap_at_one_k_point_ev": 0.475}, "mean_of_all_stacks": {"electron_barrier_ev": -0.183, "hole_barrier_ev": 3.095, "percent_with_a_gap": 50.0}, "partly_crystallised": false, "strongest_bragg_peak_of_the_cations": 0.163, "mean_atom_of_the_channel_faces": {"bonds_to_insulator_anions": 2.062, "bonds_to_insulator_cations": 0.125, "bonds_along_the_face": 0.0, "share_with_under_four_bonds": 0.0}, "largest_force_left_ev_angstrom": 0.134, "quench_ps": 15.3, "structure_from_learned_potential": {"lattice_angstrom": [[10.88, 0.0, 0.0], [0.0, 10.88, 0.0], [0.0, 0.0, 32.738]], "sites_fractional": [["Si", 0.9826, 0.9773, 0.4114], ["Si", 0.2729, 0.2731, 0.4199], ["Si", 0.9864, 0.4796, 0.4143], ["Si", 0.2561, 0.7693, 0.4107], ["Si", 0.4767, 0.9642, 0.4154], ["Si", 0.7746, 0.2704, 0.4199], ["Si", 0.4851, 0.4795, 0.4186], ["Si", 0.7771, 0.7684, 0.4177], ["Si", 0.1282, 0.3694, 0.375], ["Si", 0.3769, 0.1241, 0.3779], ["Si", 0.1214, 0.8756, 0.3686], ["Si", 0.3749, 0.6204, 0.376], ["Si", 0.6296, 0.3748, 0.3771], ["Si", 0.8736, 0.128, 0.3755], ["Si", 0.627, 0.867, 0.3753], ["Si", 0.8756, 0.6231, 0.3749], ["Si", 0.0006, 0.2483, 0.3329], ["Si", 0.2524, 0.0057, 0.3323], ["Si", 0.9971, 0.7453, 0.331], ["Si", 0.2493, 0.4992, 0.3331], ["Si", 0.5022, 0.2489, 0.3347], ["Si", 0.7474, 0.0005, 0.3338], ["Si", 0.4995, 0.7458, 0.3332], ["Si", 0.7487, 0.5001, 0.3333], ["Si", 0.125, 0.125, 0.2908], ["Si", 0.375, 0.375, 0.2908], ["Si", 0.125, 0.625, 0.2908], ["Si", 0.375, 0.875, 0.2908], ["Si", 0.625, 0.125, 0.2908], ["Si", 0.875, 0.375, 0.2908], ["Si", 0.625, 0.625, 0.2908], ["Si", 0.875, 0.875, 0.2908], ["Si", 0.0, 0.0, 0.2492], ["Si", 0.25, 0.25, 0.2492], ["Si", 0.0, 0.5, 0.2492], ["Si", 0.25, 0.75, 0.2492], ["Si", 0.5, 0.0, 0.2492], ["Si", 0.75, 0.25, 0.2492], ["Si", 0.5, 0.5, 0.2492], ["Si", 0.75, 0.75, 0.2492], ["Si", 0.125, 0.375, 0.2077], ["Si", 0.375, 0.125, 0.2077], ["Si", 0.125, 0.875, 0.2077], ["Si", 0.375, 0.625, 0.2077], ["Si", 0.625, 0.375, 0.2077], ["Si", 0.875, 0.125, 0.2077], ["Si", 0.625, 0.875, 0.2077], ["Si", 0.875, 0.625, 0.2077], ["Si", 0.0, 0.25, 0.1662], ["Si", 0.25, 0.0, 0.1662], ["Si", 0.0, 0.75, 0.1662], ["Si", 0.25, 0.5, 0.1662], ["Si", 0.5, 0.25, 0.1662], ["Si", 0.75, 0.0, 0.1662], ["Si", 0.5, 0.75, 0.1662], ["Si", 0.75, 0.5, 0.1662], ["Si", 0.125, 0.125, 0.1246], ["Si", 0.375, 0.375, 0.1246], ["Si", 0.125, 0.625, 0.1246], ["Si", 0.375, 0.875, 0.1246], ["Si", 0.625, 0.125, 0.1246], ["Si", 0.875, 0.375, 0.1246], ["Si", 0.625, 0.625, 0.1246], ["Si", 0.875, 0.875, 0.1246], ["Si", 0.9985, 0.0009, 0.0827], ["Si", 0.2529, 0.2523, 0.0809], ["Si", 0.9995, 0.5007, 0.0814], ["Si", 0.2502, 0.7501, 0.0828], ["Si", 0.4977, 0.0003, 0.0807], ["Si", 0.754, 0.2497, 0.0846], ["Si", 0.4974, 0.5011, 0.0835], ["Si", 0.7535, 0.7516, 0.0807], ["Si", 0.1305, 0.3831, 0.0389], ["Si", 0.3797, 0.1307, 0.0367], ["Si", 0.125, 0.878, 0.0411], ["Si", 0.3803, 0.6313, 0.0421], ["Si", 0.6294, 0.3745, 0.0452], ["Si", 0.8818, 0.1347, 0.0414], ["Si", 0.6269, 0.8783, 0.0382], ["Si", 0.8811, 0.6268, 0.037], ["Si", 0.0328, 0.2321, 0.9987], ["Si", 0.2327, 0.0175, 0.9987], ["Si", 0.0269, 0.7389, 0.9953], ["Si", 0.2411, 0.5297, 0.9989], ["Si", 0.5299, 0.2469, 0.9982], ["Si", 0.7324, 0.0369, 0.0017], ["Si", 0.5746, 0.7401, 0.9849], ["Si", 0.7304, 0.5104, 0.0017], ["O", 0.9887, 0.7846, 0.9488], ["O", 0.4047, 0.8606, 0.559], ["Zn", 0.9627, 0.6871, 0.8855], ["O", 0.0451, 0.4725, 0.549], ["O", 0.9969, 0.0169, 0.8003], ["Zn", 0.1259, 0.663, 0.6437], ["Mg", 0.6346, 0.0805, 0.4911], ["Zn", 0.8792, 0.6172, 0.7123], ["O", 0.8281, 0.5287, 0.6233], ["Mg", 0.1187, 0.8875, 0.8997], ["Mg", 0.0321, 0.2935, 0.5682], ["Mg", 0.4044, 0.9728, 0.5123], ["O", 0.0471, 0.0252, 0.6917], ["O", 0.5764, 0.8057, 0.7491], ["O", 0.5746, 0.283, 0.8642], ["O", 0.5474, 0.0833, 0.7841], ["O", 0.8281, 0.2472, 0.6955], ["Mg", 0.6465, 0.5499, 0.6495], ["Zn", 0.1559, 0.0409, 0.5651], ["O", 0.7699, 0.4568, 0.9574], ["Mg", 0.9126, 0.4066, 0.9261], ["Mg", 0.8713, 0.5461, 0.5643], ["Zn", 0.9757, 0.8199, 0.5676], ["Mg", 0.9673, 0.4161, 0.4963], ["O", 0.8397, 0.5587, 0.8261], ["O", 0.6275, 0.3509, 0.6452], ["O", 0.8257, 0.727, 0.5667], ["O", 0.4507, 0.7313, 0.9559], ["Mg", 0.4522, 0.5504, 0.5192], ["Zn", 0.9948, 0.1871, 0.8104], ["O", 0.1119, 0.3124, 0.691], ["Mg", 0.3397, 0.2475, 0.5189], ["O", 0.2707, 0.4806, 0.9528], ["Mg", 0.7723, 0.2567, 0.6252], ["O", 0.2838, 0.6004, 0.529], ["Zn", 0.5138, 0.7167, 0.7961], ["Zn", 0.5612, 0.1536, 0.5713], ["Zn", 0.28, 0.7501, 0.7465], ["O", 0.6304, 0.1389, 0.9872], ["O", 0.7995, 0.9801, 0.7382], ["O", 0.8134, 0.7908, 0.8784], ["Mg", 0.2309, 0.464, 0.5641], ["O", 0.798, 0.0022, 0.9583], ["O", 0.5116, 0.3298, 0.7234], ["Zn", 0.9964, 0.186, 0.6721], ["O", 0.1316, 0.1233, 0.9865], ["O", 0.2171, 0.5174, 0.6223], ["O", 0.5434, 0.5334, 0.7906], ["O", 0.2206, 0.0165, 0.6216], ["O", 0.2263, 0.0243, 0.5122], ["Zn", 0.3315, 0.0562, 0.9023], ["O", 0.8006, 0.4629, 0.5159], ["O", 0.7662, 0.0646, 0.6327], ["O", 0.5381, 0.8297, 0.634], ["Zn", 0.7188, 0.6433, 0.8611], ["O", 0.065, 0.2867, 0.8543], ["O", 0.5554, 0.7614, 0.8547], ["O", 0.9878, 0.9998, 0.5801], ["Zn", 0.1176, 0.4954, 0.7425], ["Zn", 0.9717, 0.6928, 0.8008], ["O", 0.7469, 0.7193, 0.463], ["O", 0.3726, 0.3108, 0.6393], ["Mg", 0.8142, 0.0468, 0.5732], ["Zn", 0.7179, 0.5138, 0.7863], ["O", 0.4746, 0.9973, 0.8745], ["O", 0.8984, 0.7515, 0.7524], ["O", 0.1496, 0.8707, 0.7534], ["Mg", 0.365, 0.8378, 0.86], ["O", 0.7269, 0.2136, 0.567], ["O", 0.1883, 0.7445, 0.4538], ["O", 0.4922, 0.5868, 0.6861], ["Zn", 0.7827, 0.2841, 0.517], ["O", 0.3076, 0.129, 0.7317], ["O", 0.3803, 0.3752, 0.4269], ["Mg", 0.8379, 0.7128, 0.6292], ["O", 0.0438, 0.5257, 0.4576], ["Zn", 0.6318, 0.9204, 0.8627], ["Mg", 0.8211, 0.8423, 0.9358], ["O", 0.4066, 0.3927, 0.5482], ["O", 0.3798, 0.2805, 0.8114], ["Zn", 0.9628, 0.4424, 0.6512], ["Mg", 0.9085, 0.9443, 0.8497], ["O", 0.1534, 0.6539, 0.9853], ["O", 0.8772, 0.878, 0.4245], ["O", 0.2324, 0.9668, 0.8609], ["O", 0.0193, 0.5245, 0.8945], ["O", 0.7177, 0.9718, 0.5299], ["O", 0.5327, 0.5183, 0.4635], ["Mg", 0.7365, 0.2209, 0.85], ["Zn", 0.6061, 0.9881, 0.6414], ["O", 0.4716, 0.0921, 0.6164], ["Zn", 0.6773, 0.3552, 0.7055], ["O", 0.746, 0.7013, 0.6804], ["Zn", 0.5077, 0.7631, 0.6905], ["Mg", 0.6471, 0.3687, 0.916], ["O", 0.3604, 0.8717, 0.422], ["O", 0.8069, 0.2803, 0.8996], ["Zn", 0.8598, 0.1288, 0.9232], ["Mg", 0.2233, 0.9814, 0.7113], ["O", 0.3134, 0.4739, 0.863], ["Zn", 0.3039, 0.1723, 0.6108], ["Mg", 0.4528, 0.4984, 0.7364], ["Mg", 0.1478, 0.9134, 0.8116], ["O", 0.0551, 0.323, 0.7696], ["O", 0.955, 0.2844, 0.622], ["O", 0.2423, 0.74, 0.9001], ["Mg", 0.7429, 0.8116, 0.7299], ["O", 0.0899, 0.5595, 0.8006], ["Mg", 0.9974, 0.4503, 0.8369], ["Zn", 0.7159, 0.8013, 0.5202], ["Zn", 0.4874, 0.3997, 0.6012], ["O", 0.7229, 0.2169, 0.4635], ["O", 0.5992, 0.5237, 0.885], ["O", 0.8832, 0.3747, 0.4327], ["O", 0.2864, 0.5639, 0.7486], ["Mg", 0.5347, 0.7407, 0.5793], ["O", 0.5216, 0.5749, 0.6043], ["O", 0.481, 0.1368, 0.521], ["O", 0.2756, 0.7515, 0.6235], ["Mg", 0.0539, 0.952, 0.6366], ["Zn", 0.2636, 0.5848, 0.8131], ["Mg", 0.7307, 0.0726, 0.7842], ["Mg", 0.4964, 0.2223, 0.6709], ["O", 0.5197, 0.9818, 0.462], ["Mg", 0.4418, 0.2127, 0.7609], ["Zn", 0.2014, 0.566, 0.9015], ["O", 0.0352, 0.8028, 0.8458], ["Mg", 0.4888, 0.4274, 0.8399], ["Zn", 0.1771, 0.2343, 0.7402], ["O", 0.2034, 0.2366, 0.5635], ["Zn", 0.4867, 0.1438, 0.8388], ["O", 0.103, 0.7778, 0.5311], ["O", 0.9922, 0.0309, 0.8978], ["O", 0.5059, 0.3178, 0.9549], ["Zn", 0.3774, 0.6098, 0.639], ["Zn", 0.7567, 0.0805, 0.6936], ["O", 0.3665, 0.8684, 0.7084], ["Zn", 0.2249, 0.3816, 0.657], ["O", 0.0473, 0.016, 0.454], ["Zn", 0.8874, 0.3177, 0.7479], ["Zn", 0.2833, 0.7707, 0.9566], ["Zn", 0.263, 0.75, 0.5614], ["O", 0.5734, 0.0723, 0.6952], ["Zn", 0.5383, 0.6708, 0.9088], ["Mg", 0.6854, 0.5723, 0.4888], ["O", 0.788, 0.4701, 0.7348], ["Mg", 0.9771, 0.9322, 0.7442], ["O", 0.5897, 0.672, 0.5278], ["O", 0.3357, 0.7503, 0.8073], ["O", 0.0023, 0.7815, 0.6303], ["O", 0.2306, 0.2463, 0.4668], ["Zn", 0.1368, 0.889, 0.4855], ["Mg", 0.0977, 0.1482, 0.4888], ["Mg", 0.3609, 0.3567, 0.9237], ["O", 0.9966, 0.2691, 0.9516], ["O", 0.9658, 0.243, 0.5148], ["O", 0.264, 0.9539, 0.9536], ["O", 0.8147, 0.2369, 0.7963], ["Mg", 0.4954, 0.9705, 0.7387], ["O", 0.0358, 0.5588, 0.6906], ["O", 0.7493, 0.0352, 0.8445], ["Mg", 0.0931, 0.1838, 0.9045], ["O", 0.6704, 0.7662, 0.9478], ["Mg", 0.1377, 0.6284, 0.4962], ["Mg", 0.3719, 0.9099, 0.6184], ["O", 0.2695, 0.2199, 0.9028], ["O", 0.6083, 0.5987, 0.9978], ["Zn", 0.242, 0.3028, 0.8452]]}, "structure_after_r2scan": {"lattice_angstrom": [[10.88, 0.0, 0.0], [0.0, 10.88, 0.0], [0.0, 0.0, 32.738]], "sites_fractional": [["Si", 0.9819, 0.9785, 0.4108], ["Si", 0.2721, 0.2749, 0.4196], ["Si", 0.9869, 0.4803, 0.4147], ["Si", 0.2554, 0.7705, 0.4104], ["Si", 0.4754, 0.9651, 0.415], ["Si", 0.7749, 0.2719, 0.4198], ["Si", 0.4837, 0.4805, 0.4182], ["Si", 0.7772, 0.7704, 0.4176], ["Si", 0.1276, 0.3708, 0.375], ["Si", 0.3757, 0.1252, 0.3781], ["Si", 0.121, 0.8762, 0.3685], ["Si", 0.3742, 0.6214, 0.3762], ["Si", 0.6294, 0.3759, 0.3774], ["Si", 0.8728, 0.1291, 0.3755], ["Si", 0.6263, 0.8677, 0.3755], ["Si", 0.8757, 0.6237, 0.3755], ["Si", 0.0005, 0.2488, 0.3327], ["Si", 0.2525, 0.0056, 0.3321], ["Si", 0.997, 0.7454, 0.331], ["Si", 0.2497, 0.4997, 0.333], ["Si", 0.5019, 0.2494, 0.3346], ["Si", 0.7474, 0.0003, 0.3336], ["Si", 0.4992, 0.7461, 0.3331], ["Si", 0.7493, 0.5003, 0.3333], ["Si", 0.125, 0.125, 0.2908], ["Si", 0.375, 0.375, 0.2908], ["Si", 0.125, 0.625, 0.2908], ["Si", 0.375, 0.875, 0.2908], ["Si", 0.625, 0.125, 0.2908], ["Si", 0.875, 0.375, 0.2908], ["Si", 0.625, 0.625, 0.2908], ["Si", 0.875, 0.875, 0.2908], ["Si", 0.0, 0.0, 0.2492], ["Si", 0.25, 0.25, 0.2492], ["Si", 0.0, 0.5, 0.2492], ["Si", 0.25, 0.75, 0.2492], ["Si", 0.5, 0.0, 0.2492], ["Si", 0.75, 0.25, 0.2492], ["Si", 0.5, 0.5, 0.2492], ["Si", 0.75, 0.75, 0.2492], ["Si", 0.125, 0.375, 0.2077], ["Si", 0.375, 0.125, 0.2077], ["Si", 0.125, 0.875, 0.2077], ["Si", 0.375, 0.625, 0.2077], ["Si", 0.625, 0.375, 0.2077], ["Si", 0.875, 0.125, 0.2077], ["Si", 0.625, 0.875, 0.2077], ["Si", 0.875, 0.625, 0.2077], ["Si", 0.0, 0.25, 0.1662], ["Si", 0.25, 0.0, 0.1662], ["Si", 0.0, 0.75, 0.1662], ["Si", 0.25, 0.5, 0.1662], ["Si", 0.5, 0.25, 0.1662], ["Si", 0.75, 0.0, 0.1662], ["Si", 0.5, 0.75, 0.1662], ["Si", 0.75, 0.5, 0.1662], ["Si", 0.125, 0.125, 0.1246], ["Si", 0.375, 0.375, 0.1246], ["Si", 0.125, 0.625, 0.1246], ["Si", 0.375, 0.875, 0.1246], ["Si", 0.625, 0.125, 0.1246], ["Si", 0.875, 0.375, 0.1246], ["Si", 0.625, 0.625, 0.1246], ["Si", 0.875, 0.875, 0.1246], ["Si", 0.9988, 0.0005, 0.0832], ["Si", 0.252, 0.251, 0.0813], ["Si", 0.998, 0.5011, 0.0817], ["Si", 0.2501, 0.7476, 0.0827], ["Si", 0.4986, 0.9988, 0.0812], ["Si", 0.7543, 0.2487, 0.085], ["Si", 0.496, 0.5024, 0.0833], ["Si", 0.7523, 0.7514, 0.0812], ["Si", 0.1275, 0.3812, 0.0395], ["Si", 0.3783, 0.1273, 0.0373], ["Si", 0.1226, 0.8751, 0.0416], ["Si", 0.3834, 0.6359, 0.0403], ["Si", 0.6294, 0.3738, 0.0462], ["Si", 0.8809, 0.1323, 0.042], ["Si", 0.6262, 0.8759, 0.0388], ["Si", 0.8761, 0.6255, 0.0371], ["Si", 0.0295, 0.2301, 0.9999], ["Si", 0.2286, 0.0151, 0.9996], ["Si", 0.023, 0.7361, 0.9965], ["Si", 0.238, 0.5281, 0.0007], ["Si", 0.5322, 0.2418, 0.0007], ["Si", 0.7328, 0.0318, 0.0033], ["Si", 0.5606, 0.734, 0.9883], ["Si", 0.7264, 0.5081, 0.0011], ["O", 0.9845, 0.7807, 0.9495], ["O", 0.4005, 0.8641, 0.5592], ["Zn", 0.9593, 0.6821, 0.8879], ["O", 0.0393, 0.4754, 0.5504], ["O", 0.9833, 0.0085, 0.8025], ["Zn", 0.1203, 0.6726, 0.6428], ["Mg", 0.6312, 0.0835, 0.4903], ["Zn", 0.8719, 0.6194, 0.7128], ["O", 0.8209, 0.537, 0.6214], ["Mg", 0.1105, 0.8844, 0.9026], ["Mg", 0.0287, 0.2966, 0.5693], ["Mg", 0.4021, 0.9761, 0.5121], ["O", 0.0431, 0.0389, 0.6931], ["O", 0.5661, 0.8078, 0.7496], ["O", 0.5622, 0.2829, 0.8649], ["O", 0.5391, 0.0836, 0.7851], ["O", 0.8244, 0.2487, 0.6967], ["Mg", 0.641, 0.5552, 0.6495], ["Zn", 0.154, 0.0441, 0.5651], ["O", 0.7664, 0.4575, 0.9564], ["Mg", 0.9077, 0.4007, 0.9257], ["Mg", 0.8658, 0.5544, 0.5629], ["Zn", 0.9744, 0.8279, 0.5677], ["Mg", 0.9645, 0.4176, 0.4967], ["O", 0.8306, 0.5527, 0.8266], ["O", 0.6259, 0.3536, 0.6457], ["O", 0.8236, 0.7363, 0.5667], ["O", 0.4432, 0.7357, 0.9555], ["Mg", 0.4491, 0.5524, 0.5189], ["Zn", 0.9812, 0.1774, 0.8145], ["O", 0.1204, 0.3327, 0.7], ["Mg", 0.3386, 0.2514, 0.5185], ["O", 0.2682, 0.478, 0.954], ["Mg", 0.7734, 0.2585, 0.6271], ["O", 0.2803, 0.6015, 0.5299], ["Zn", 0.5029, 0.717, 0.7967], ["Zn", 0.5627, 0.1551, 0.5712], ["Zn", 0.2704, 0.752, 0.7462], ["O", 0.6316, 0.1348, 0.9885], ["O", 0.7917, 0.9795, 0.7388], ["O", 0.8074, 0.7821, 0.8808], ["Mg", 0.227, 0.4651, 0.5651], ["O", 0.7954, 0.9951, 0.9594], ["O", 0.5074, 0.3325, 0.7237], ["Zn", 0.001, 0.2068, 0.678], ["O", 0.1316, 0.1245, 0.9873], ["O", 0.2097, 0.52, 0.6236], ["O", 0.5346, 0.5335, 0.7909], ["O", 0.216, 0.0219, 0.6217], ["O", 0.2235, 0.0279, 0.5125], ["Zn", 0.3206, 0.0495, 0.9028], ["O", 0.7972, 0.4661, 0.5155], ["O", 0.7636, 0.0653, 0.6334], ["O", 0.532, 0.8335, 0.6344], ["Zn", 0.7124, 0.6393, 0.8624], ["O", 0.0554, 0.2826, 0.8565], ["O", 0.5461, 0.7593, 0.8551], ["O", 0.9844, 0.008, 0.5802], ["Zn", 0.1119, 0.4934, 0.7379], ["Zn", 0.9597, 0.6854, 0.8015], ["O", 0.7465, 0.723, 0.4634], ["O", 0.3681, 0.3147, 0.6404], ["Mg", 0.8105, 0.0503, 0.5733], ["Zn", 0.7083, 0.5124, 0.787], ["O", 0.4628, 0.996, 0.874], ["O", 0.8865, 0.7506, 0.7537], ["O", 0.1401, 0.8726, 0.7536], ["Mg", 0.3536, 0.8306, 0.8613], ["O", 0.7282, 0.2184, 0.5685], ["O", 0.1881, 0.746, 0.4539], ["O", 0.486, 0.59, 0.6861], ["Zn", 0.7801, 0.2865, 0.5172], ["O", 0.3036, 0.1275, 0.7341], ["O", 0.3799, 0.3761, 0.4278], ["Mg", 0.8326, 0.7208, 0.629], ["O", 0.044, 0.5258, 0.4584], ["Zn", 0.6184, 0.9188, 0.8634], ["Mg", 0.812, 0.8322, 0.9384], ["O", 0.4051, 0.3952, 0.5489], ["O", 0.3665, 0.279, 0.8116], ["Zn", 0.9587, 0.4575, 0.6477], ["Mg", 0.898, 0.9352, 0.8519], ["O", 0.1464, 0.648, 0.986], ["O", 0.8773, 0.8798, 0.4251], ["O", 0.2213, 0.9606, 0.8618], ["O", 0.0144, 0.5187, 0.894], ["O", 0.7088, 0.9765, 0.5313], ["O", 0.5297, 0.5209, 0.4634], ["Mg", 0.7227, 0.2149, 0.8518], ["Zn", 0.6017, 0.9909, 0.6419], ["O", 0.4693, 0.0977, 0.6164], ["Zn", 0.6735, 0.3584, 0.7058], ["O", 0.74, 0.7034, 0.6803], ["Zn", 0.4983, 0.7664, 0.6909], ["Mg", 0.6398, 0.3679, 0.9168], ["O", 0.3589, 0.8729, 0.4226], ["O", 0.7973, 0.2742, 0.9007], ["Zn", 0.8526, 0.1242, 0.925], ["Mg", 0.2151, 0.9848, 0.7125], ["O", 0.2974, 0.4795, 0.8587], ["Zn", 0.3016, 0.1775, 0.6106], ["Mg", 0.4467, 0.501, 0.7362], ["Mg", 0.1361, 0.9064, 0.8129], ["O", 0.0399, 0.301, 0.7737], ["O", 0.9591, 0.2927, 0.6252], ["O", 0.232, 0.7368, 0.9016], ["Mg", 0.733, 0.8116, 0.7303], ["O", 0.0762, 0.5497, 0.7957], ["Mg", 0.9909, 0.4448, 0.8361], ["Zn", 0.712, 0.8058, 0.5196], ["Zn", 0.4854, 0.402, 0.6016], ["O", 0.7227, 0.2181, 0.4636], ["O", 0.5909, 0.5228, 0.8855], ["O", 0.8843, 0.3748, 0.4332], ["O", 0.2791, 0.5665, 0.7465], ["Mg", 0.5299, 0.7442, 0.5793], ["O", 0.5157, 0.5785, 0.6047], ["O", 0.479, 0.1399, 0.5215], ["O", 0.2712, 0.7549, 0.6233], ["Mg", 0.0446, 0.9665, 0.6374], ["Zn", 0.2487, 0.5827, 0.8102], ["Mg", 0.7213, 0.0681, 0.7855], ["Mg", 0.4945, 0.2255, 0.6707], ["O", 0.5175, 0.9829, 0.4619], ["Mg", 0.4385, 0.2159, 0.7618], ["Zn", 0.1981, 0.5616, 0.9023], ["O", 0.0256, 0.7933, 0.8458], ["Mg", 0.4769, 0.4302, 0.8414], ["Zn", 0.1738, 0.2291, 0.7472], ["O", 0.2017, 0.2429, 0.5641], ["Zn", 0.4718, 0.1445, 0.8397], ["O", 0.1004, 0.7825, 0.5311], ["O", 0.9844, 0.0262, 0.8986], ["O", 0.5052, 0.3109, 0.9571], ["Zn", 0.371, 0.6123, 0.6391], ["Zn", 0.7544, 0.0817, 0.6943], ["O", 0.357, 0.8711, 0.7083], ["Zn", 0.2253, 0.3888, 0.6604], ["O", 0.0467, 0.0184, 0.4535], ["Zn", 0.8758, 0.3141, 0.7513], ["Zn", 0.2758, 0.767, 0.9581], ["Zn", 0.2592, 0.7533, 0.5609], ["O", 0.569, 0.0746, 0.6957], ["Zn", 0.5392, 0.6711, 0.9114], ["Mg", 0.6825, 0.5756, 0.4879], ["O", 0.7835, 0.4698, 0.7359], ["Mg", 0.9679, 0.9323, 0.746], ["O", 0.5883, 0.6734, 0.5283], ["O", 0.3237, 0.7486, 0.8071], ["O", 0.9964, 0.7933, 0.6311], ["O", 0.2283, 0.2489, 0.4667], ["Zn", 0.1367, 0.892, 0.4844], ["Mg", 0.0945, 0.1511, 0.4881], ["Mg", 0.3505, 0.3386, 0.9322], ["O", 0.9904, 0.2648, 0.9526], ["O", 0.9642, 0.2451, 0.5157], ["O", 0.2543, 0.9518, 0.9538], ["O", 0.8002, 0.2324, 0.7982], ["Mg", 0.4844, 0.9744, 0.739], ["O", 0.0263, 0.5684, 0.6881], ["O", 0.7399, 0.0284, 0.8457], ["Mg", 0.0852, 0.1781, 0.9058], ["O", 0.6611, 0.759, 0.9508], ["Mg", 0.136, 0.632, 0.4961], ["Mg", 0.3664, 0.9142, 0.6183], ["O", 0.2616, 0.2156, 0.9038], ["O", 0.5999, 0.5891, 0.9966], ["Zn", 0.2323, 0.3046, 0.8475]]}, "definitions": "The barrier for holes is the channel's valence edge less the insulator's, and that for electrons is the insulator's conduction edge less the channel's. By our own rule, the glass's valence edge passes over one filled level for every 20 anions, which in oxides usually puts it 0.2 to 0.7 eV under the highest, and with nitrogen can put it further. Its conduction edge passes over up to as many empty levels that are spread over fewer than ten atoms.", "run_times": ["r²SCAN and HSE06 on the channel's crystal in our DFT code (8 atoms): 26 s on 16 vCPUs (Intel Xeon).", "melt, quench and vibrations of the glass with PET-MAD, 6 runs (136 atoms): 1,378 to 4,436 s each on 4 vCPUs (AMD EPYC, Intel Xeon).", "r²SCAN relaxation of the glass in our DFT code, 6 runs (136 atoms): 295 to 636 s each on 16 vCPUs (AMD EPYC, Intel Xeon).", "levels of the glass in our DFT code, once with HSE06 and twice with dielectric-dependent PBE0, 6 runs (136 atoms): 418 to 1,185 s each on 16 vCPUs (AMD EPYC, Intel Xeon).", "melt and quench of the insulator on the channel with PET-MAD, 10 runs (256 atoms): 845 to 4,415 s each on 16 vCPUs (AMD EPYC, Intel Xeon).", "r²SCAN relaxation of the stack in our DFT code, 10 runs (256 atoms): 125 to 517 s each on 16 vCPUs (AMD EPYC, Intel Xeon)."]}